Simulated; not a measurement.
{"formula": "MnNiAs", "space_group": "F-43m", "property": "plasma frequency and Fermi velocity", "method": {"name": "r²SCAN", "program": "The DFT code and BoltzTraP2 26.3.1", "known_error": "In our tests on 28 metals, its plasma frequencies missed the measured ones by 13% in the median and were mostly too high, most of all in the magnets Fe and FeSn, at 1.7 and 2.6 times the measured."}, "notes": ["BoltzTraP2 interpolated the bands from 165 irreducible k-points. The sums over the Fermi surface are at 300 K, without spin–orbit coupling. The plasma frequency is Drude's, unscreened. All electrons are taken to have one mean free path λ, which isn't calculated. Correlations that make electrons heavier are left out.", "These are the figures of the magnetic order that is given, and can change much with that order.", "The remaining notes are on the crystal's structure and ground state.", "r²SCAN can give a metal moments that are too large, or that the real one lacks, and can choose the wrong order.", "r²SCAN's large moments on Mn made several metals' volumes over 5% too large in our tests."], "values": {"plasma_frequency_eV": 4.95, "rms_fermi_velocity_1e5_m_per_s": 6.88, "resistivity_times_mean_free_path_1e-16_ohm_m2": 14.4, "spin_polarisation_of_current_percent": 97}, "structure": {"cell": {"a": 5.607}, "sites": [["Mn", "4a", 0, 0, 0], ["Ni", "4c", 0.25, 0.25, 0.25], ["As", "4b", 0.5, 0.5, 0.5]], "relaxed_in": "r²SCAN", "starting_structure": "a calculated one from the Open Quantum Materials Database"}, "ground_state": {"method": "r²SCAN", "program": "dft", "energy_above_hull_meV_per_atom": 0, "magnetic_order": "ferromagnetic"}, "notes_on_the_results": {"notes": ["The mean plasma frequency is 4.92 eV for the majority spin and 0.57 eV for the minority spin, which add in squares. In these sums the two spins have 0.26 and 0.03 states per eV and atom, with root-mean-square velocities of 7.22 and 2.45 × 10⁵ m/s. With one relaxation time, the current's spin polarisation is 97%, in favour of the majority spin."]}, "run_times": {"this_property": ["r²SCAN single point with band energies, 3 runs (3 atoms, 17×17×17 k-mesh, spin-polarised): from 25 s (bands at 72 k-points) to 44 s (bands at 320 k-points) on 4 vCPUs (Intel Xeon), summing to 99 s.", "BoltzTraP2, band interpolation and Boltzmann transport, 2 runs (3 atoms, 6 bands): 18 s (165 irreducible k-points) and 20 s (72 irreducible k-points) on 4 vCPUs (Intel Xeon).", "Together these used 9.1 vCPU-minutes."]}}